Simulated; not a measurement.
{"fragment": "Co(CH3CH(CH3)NC(CH3)NC(CH3)CH3)", "formula": "CoC8H16N2", "face": "CoSi(100)", "about": "Part of a network of reactions for the thermal atomic layer deposition of CoSi on itself. The slab was cut from the crystal at rev-vdW-DF2's lattice (a = 4.419 Å), and is 7.5 Å thick, with its lowest 50% of atoms held and Co and Si outermost. In rev-vdW-DF2 it had the lowest surface energy, by only 1 to 3%, of 29 endings of 6 low-index faces that aren't polar, each in its smallest cell, at chemical potentials midway between those of the film's equilibria with its two neighbouring solids. In rev-vdW-DF2's tests of this slab with Cl, CO and an adatom, a finer k-mesh than the energies' moved an energy of adsorption by up to 0.008 eV (0.5%), a wider cell (where the site was the same) by 0.005 eV (0.3%), and more held layers by 0.01 eV (0.7%), where the percentages are of those energies' mean size. The clean slab has no moment in rev-vdW-DF2, but r²SCAN+rVV10 has a magnetic state that is 20 meV an atom lower, which isn't used.", "method": "Plane-wave PAW DFT. rev-vdW-DF2 made the structures and vibrations, from starts that learned potentials proposed, and r²SCAN+rVV10, optB88-vdW and RPBE are single points on those structures. optB88-vdW is close kin to rev-vdW-DF2, so their agreement shows little, and RPBE has no dispersion, so it binds large fragments too weakly. A star marks what is adsorbed. Each fragment is alone in its cell on a clean face, where a film that grows is crowded and rough. Energies are electronic, with no zero-point energy unless they say so. The slab is Co64Si64, with its lowest 64 atoms held, in a cell of 1.56 nm² by 25 Å, with a dipole correction. Its k-mesh is 2×2 shifted for structures and 2×2 shifted for energies, which are extrapolated from a Gaussian smearing of 0.2 eV. Each energy had a search for lower electronic states. rev-vdW-DF2's also tested for a magnet, and the other methods have spin only where it found one. Free molecules and solids were relaxed in rev-vdW-DF2 too, in cells and meshes of their own, and each method has one cutoff for them and the slab. Atoms count as bonded within 1.22 times the sum of their covalent radii plus 0.1 Å, and hollows of different stacking aren't told apart. Wavenumbers are with the slab held still, so by the reduced mass the stretch of a bond to one of its atoms is too low, by up to about half where that atom is much the lighter.", "search": "The learned potential PET-MAD relaxed 112 starts, which were made by docking it at random sites. It then tried 96 changes to the lowest. Another learned potential relaxed 144 more starts. DFT relaxed 4 of the proposed structures.", "known_errors": ["Against 9 binding energies of H, O and small molecules on Ru, Rh and Ir, derived from measurements, the mean absolute error was 0.33 eV (29% of the mean size) in rev-vdW-DF2, 0.49 (43%) in r²SCAN+rVV10, 0.33 (29%) in optB88-vdW and 0.29 (25%) in RPBE. In rev-vdW-DF2, all of them were too strong. RPBE's error is mostly that of NH₃ and two alkanes, which it binds too weakly or not at all. In rev-vdW-DF2, 7 differences between them of over 0.2 eV (0.61 on average) were 25% off, and 100% had the right sign. So rev-vdW-DF2 missed our pass mark (0.2 eV and 25%, with differences under 50% off and 85% right in sign). Trends between faces are barely tested. No measured case had a halogen, a precursor or a large ligand, or was on Mo or a compound.", "In all 26 whole reactions that were checked against tabulated enthalpies (of metal halides, carbonyls and RuO₄), all four methods put the way from the gaseous precursor to the film too far uphill, by a mean 1.6 to 1.9 eV a molecule (47% to 57% of the mean size). Their spread doesn't show this error, and how it's shared among the steps is unknown.", "A random 75 early fragments were searched again, about three times as hard and from another seed. In rev-vdW-DF2 that found a state over 0.1 eV lower (3% of a mean formation energy) in 6 of them, by at most 0.8 eV. The larger ones among them had had about 50 to 65 starts on PET-MAD, where later ones have 112."], "formation_energy_eV": {"reaction": "Co(solid) + 8 CH4(g) + 2 NH3(g) → Co(CH3CH(CH3)NC(CH3)NC(CH3)CH3)* + 11 H2(g)", "rev-vdW-DF2": 5.82, "r²SCAN+rVV10": 6.77, "optB88-vdW": 5.61, "RPBE": 9.06, "range": "3.45 eV, 51% of their mean size (1.16 eV without RPBE)", "signs": "agree"}, "in_rev-vdW-DF2": {"bonded": "Co to 3 Co and 2 Si; C to 1 Si; N to 1 Co", "bonds_to_the_slab_Å": {"Co1–Si(s)": [2.17, 2.23], "Co1–Co(s)": [2.53, 2.56, 2.68], "C6–Si(s)": [1.98], "N11–Co(s)": [1.95]}, "own_bonds_Å": {"C2–C6": 1.53, "C6–C7": 1.53, "Co1–N11": 2.03, "C6–N11": 1.5, "N11–C12": 1.41, "C12–C13": 1.5, "Co1–N17": 1.94, "C12–N17": 1.3, "N17–C18": 1.47, "C18–C20": 1.53, "C18–C24": 1.52}, "bader_charge_e": -0.87, "bader_charges_e": {"Co1": 0.05, "C2": 0.01, "C6": -0.23, "C7": 0.0, "N11": -1.03, "C12": 0.96, "C13": 0.01, "N17": -1.13, "C18": 0.35, "C20": 0.02, "C24": 0.03}, "work_function_eV": {"clean": 4.79, "with_it": 3.79}, "d_band_centre_of_the_bonded_atoms_when_clean_eV": -1.15, "moment_of_the_cell_μB": 0.01, "largest_move_of_a_slab_atom_Å": 0.19, "poses_and_their_eV_above_it_on_the_structures_mesh": [["Co to 3 Co and 2 Si; C to 1 Si; N to 1 Co", 0.0], ["Co to 3 Co and 2 Si; C to 1 Si; N to 1 Co", 0.13]], "structure_Å": "Co1 0.00 0.00 1.12; C2 -3.33 -2.54 2.68; H3 -4.42 -2.47 2.51; H4 -2.99 -3.49 2.24; H5 -3.18 -2.59 3.77; C6 -2.64 -1.34 2.05; C7 -2.96 -0.06 2.82; H8 -4.05 0.11 2.85; H9 -2.61 -0.12 3.87; H10 -2.49 0.82 2.35; N11 -1.16 -1.49 1.86; C12 -0.29 -1.55 2.96; C13 -0.48 -2.48 4.12; H14 0.43 -2.57 4.72; H15 -0.77 -3.47 3.75; H16 -1.29 -2.12 4.78; N17 0.68 -0.70 2.79; C18 1.80 -0.50 3.72; H19 1.39 -0.52 4.75; C20 2.84 -1.62 3.58; H21 2.40 -2.62 3.69; H22 3.32 -1.57 2.59; H23 3.63 -1.50 4.34; C24 2.42 0.87 3.47; H25 3.24 1.05 4.18; H26 1.67 1.67 3.57; H27 2.83 0.92 2.44; Co(s) -1.51 0.28 -0.89; Si(s) 0.72 -0.67 -0.81; Si(s) 0.11 1.98 0.11; Co(s) 2.27 0.89 0.00; Co(s) -0.75 -2.22 0.10; Si(s) -3.04 -1.14 0.13"}, "notes_on_the_results": {"doubts": ["It has a moment, but r²SCAN+rVV10 would make the whole slab a magnet. So that method ran without spin, and its energy includes rev-vdW-DF2's change with spin, of -0.00 eV."]}, "run_times": ["a search for a fragment's poses with the learned potential PET-MAD (155 atoms): 2,173 s on 16 vCPUs (Intel Xeon).", "relaxations with a learned potential, and not DFT (155 atoms): 39 s on one shared H100.", "rev-vdW-DF2 relaxation of a slab, 5 runs (128 to 155 atoms): 64 to 2,245 s each on 16 vCPUs (AMD EPYC, Intel Xeon).", "rev-vdW-DF2 single point on a slab, with a search for lower electronic states, 4 runs (128 to 155 atoms): 55 to 2,490 s each on 16 vCPUs (AMD EPYC, Intel Xeon).", "r²SCAN+rVV10 single point on a slab, with a search for lower electronic states, 2 runs (128 to 155 atoms): 196 to 290 s each on 16 vCPUs (AMD EPYC).", "optB88-vdW single point on a slab, with a search for lower electronic states, 2 runs (128 to 155 atoms): 63 to 994 s each on 16 vCPUs (AMD EPYC).", "RPBE single point on a slab, with a search for lower electronic states, 2 runs (128 to 155 atoms): 44 to 1,435 s each on 16 vCPUs (AMD EPYC, Intel Xeon).", "rev-vdW-DF2 force constants of an adsorbate by finite differences in the DFT code, 5 runs (155 atoms): 1,537 to 9,026 s each on 16 vCPUs (AMD EPYC, Intel Xeon)."]}